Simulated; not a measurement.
{"formula": "C13H10Cl2N2PtS", "space_group": "P-1", "property": "band gap", "method": {"name": "HSE06, without phonons or spin–orbit coupling, but for the values that name the coupling", "program": "dft", "known_error": ""}, "notes": ["HSE06's band edges were sought on its k-mesh, at points where the ground state's bands lie at or near their edges, and where its own levels pointed to a narrower gap. So a place that symmetry doesn't fix is usually taken from those bands, and is only rough.", "The change that spin–orbit coupling makes to the gap is from HSE06 made self-consistent with it.", "Coordinates of k are in the reciprocal axes of the conventional cell."], "values": {"band_gap_eV": 2.28, "gap_type": "indirect", "valence_top_at": "zone-boundary point k = (0.5, 0, 0)", "conduction_bottom_at": "near k = (0.13, 0.12, 0.13)", "least_direct_gap_eV": 2.31, "least_direct_gap_at": "zone-boundary point k = (0.5, 0, −0.5)", "band_gap_with_spin_orbit_eV": 2.25, "least_direct_gap_with_spin_orbit_eV": 2.28}, "structure": {"cell": {"a": 7.171, "b": 8.645, "c": 11.03, "alpha": 105.21, "beta": 91.78, "gamma": 97.08}, "sites": [["N", "2i", 0.222, 0.0852, 0.0086], ["N", "2i", 0.2647, 0.9413, 0.9732], ["H", "2i", 0.0817, 0.4432, 0.3649], ["H", "2i", 0.0863, 0.4622, 0.8508], ["H", "2i", 0.1346, 0.3671, 0.1361], ["H", "2i", 0.1851, 0.9712, 0.3872], ["H", "2i", 0.229, 0.3696, 0.9401], ["H", "2i", 0.2818, 0.3657, 0.7835], ["H", "2i", 0.2549, 0.0881, 0.7873], ["H", "2i", 0.3255, 0.9682, 0.5664], ["H", "2i", 0.4098, 0.6909, 0.502], ["H", "2i", 0.4405, 0.5369, 0.6618], ["Pt", "2i", 0.2816, 0.8117, 0.0936], ["C", "2i", 0.1144, 0.3239, 0.3183], ["C", "2i", 0.1309, 0.2101, 0.3856], ["C", "2i", 0.1422, 0.2807, 0.1909], ["C", "2i", 0.1746, 0.0554, 0.3308], ["C", "2i", 0.1874, 0.1266, 0.1341], ["C", "2i", 0.2047, 0.0112, 0.2037], ["C", "2i", 0.2275, 0.436, 0.8688], ["C", "2i", 0.2953, 0.9681, 0.7582], ["C", "2i", 0.3063, 0.8798, 0.847], ["C", "2i", 0.3333, 0.8993, 0.6351], ["C", "2i", 0.3594, 0.7243, 0.8118], ["C", "2i", 0.3817, 0.7432, 0.5992], ["C", "2i", 0.397, 0.6563, 0.6878], ["S", "2i", 0.3913, 0.6198, 0.9287], ["Cl", "2i", 0.0958, 0.2629, 0.5454], ["Cl", "2i", 0.3095, 0.682, 0.2495]], "relaxed_in": "r²SCAN+rVV10", "starting_structure": "a measured one from the Crystallography Open Database"}, "ground_state": {"method": "r²SCAN+rVV10", "program": "dft", "energy_above_hull_meV_per_atom": 338, "band_gap_eV": 1.59, "band_gap_with_spin_orbit_eV": 1.55, "magnetic_order": "none"}, "notes_on_the_results": {"notes": ["The remaining notes are on the crystal's structure and ground state.", "Its volume ends 5% smaller than in the measured structure from which it began. The calculation leaves out thermal and zero-point expansion."]}, "run_times": {"this_property": ["HSE06 single point with band energies, 2 runs (58 atoms): 18 s (8 k-points, bands at 2 k-points) and 72 s (18 k-points, bands at 7 k-points) on 32 vCPUs.", "HSE06+SOC single point with band energies (58 atoms, 8 k-points, bands at 2 k-points): 4.1 min on 32 vCPUs (Intel Xeon).", "Together these used 3.0 vCPU-hours."]}}